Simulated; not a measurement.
{"what": "The passage of one Br atom through graphene with a four-atom hole (one C and its three neighbours) whose 6 rim atoms each carry one H.", "series": ["Non-metal atoms through graphene with a four-atom hole (one C and its three neighbours) whose 6 rim atoms each carry one H (the atom changes)", "Br atoms through openings in graphene (the opening changes)"], "method": "Plane-wave PAW DFT in VASP 6.6.1, with Gaussian smearing of 0.05 eV, and a correction of the energy for the cell's dipole. Structures, and every value that names no other method, are from r²SCAN+rVV10 on a shifted 2×2 k-mesh, at its own lattice constant. Structures, paths and vibrations are on quicker settings (450 eV, coarser grids and softer datasets), and the values under energies are single points at 500 eV. At each minimum and top the next lower total moment was tried too. So was the next higher, if the free guest and the empty sheet have that much, if moments were opposed, or if the gap for turning a spin was under 1.2 eV. Where a low-lying state had two or more unpaired electrons on separate atoms, one start with those opposed was tried as well. The values of HSE06+D3(BJ), rev-vdW-DF2, RPBE+D3(0) are single points at those structures, from r²SCAN+rVV10's lowest spin state and any of another total within 0.4 eV, and not their own minima or saddles. D3 is added by the library dftd3, with no three-body term. Each value under energies includes the change that r²SCAN+rVV10 gave on a shifted 4×4 k-mesh. The periodic cell is neutral, with one guest, and the sheet free-standing, with no substrate or field. Spin is collinear, with no spin–orbit coupling. Energies are static, with no zero-point or thermal terms, except where they say so.", "search": "The learned potential PET-MAD-S 1.6 proposed the structures: it dropped the atom on up to ten spots of each face (or of one, where they're alike) and put it at 16 random places in the sheet, all within 3.1 Å of the defect's middle, and relaxed 4 ways through, of which 1 had its minima relaxed in DFT. The minima and tops given here were then relaxed in r²SCAN+rVV10, with every atom free and the cell fixed, by our own optimiser. A hop's images were roughly relaxed across it, each with a spring to its proposed place, and its saddle was then converged with no spring. A saddle's order was tested only in the guest's own vibrations. The atom was also dropped into the widest channel in r²SCAN+rVV10 itself, and straight over the potential's best landing if that lay within the sheet and no other drop had reached it. The path is the lowest over all those hops, which may be joined through copies by symmetry. Hops that looked far lower than the highest weren't climbed. No path was tried on which the atom stays behind in place of one of the sheet's, or carries one away, so a lower route may exist.", "lab_check": "This kind missed its only measured barrier: r²SCAN+rVV10 gives 4.2 eV for H through flat graphene, four times the 1.0 eV that one lab infers for it (Sun et al., arXiv:1912.09220), perhaps of another process. H's binding to graphene is within 3% of a value inferred from its lifetime on graphite, and Si's bond in graphene's vacancy within 4% of its imaged length. Six of seven observed sites or moments are right. The exception is H on h-BN, which is seen on B in a thin film, and here rests unbonded. Nothing is checked for the chalcogenides, or for a barrier at a defect.", "known_errors": "The search can miss a lower path or minimum. Two random cases that were searched again, harder and from another seed, gave the same within 1 meV, which is too few to say how often. The cell's size is still untested for atoms. The other functionals are at the main one's lattice constant, so part of their spread is strain. In graphene and h-BN, RPBE gains about 0.8 eV for each Å by which the sheet's bonds lengthen in all, which can be most of a low barrier, and rev-vdW-DF2 a third of that. ", "definitions": "A minimum counts if the guest has pulled none of the sheet's atoms from its place and lies within 3.9 Å of the defect's axis, or else only where no other was found. A landing is the lowest such one that an atom dropped from that side relaxed into, which can lie within the sheet, or any lower one on the paths at over 0.5 Å from the middle on that side, if the way from there has the same top. A barrier is the path's top over that landing, so it leaves out the energy to get away again afterwards. The binding energy is the free atom's and the empty sheet's, less that of the deepest minimum that counts, which needn't lie on the path. A height is over the sheet's middle plane, as that lies about the atom. ", "empty_sheet": {"cell": "C68H6", "lattice_constant_A": 2.456, "faces_are_alike": true, "widest_straight_channel_radius_to_the_nuclei_A": 1.65, "buckling_A": 1.88, "cell_moment_muB": {"r²SCAN+rVV10": 2.0, "HSE06+D3(BJ)": 2.0, "rev-vdW-DF2": 2.0, "RPBE+D3(0)": 2.0}, "about": "It was relaxed from the lowest form that an earlier search, in our DFT code, had found from starts near the plain cut. One whose atoms have hopped to other sites could be lower.", "largest_move_as_the_opening_relaxed_A": 1.59}, "free_atom_moment_muB": {"r²SCAN+rVV10": 1.0, "HSE06+D3(BJ)": 1.0, "rev-vdW-DF2": 1.0, "RPBE+D3(0)": 1.0}, "outcome": "In r²SCAN+rVV10 the top lies 0.8 eV over the free atom, so a landed atom leaves the sheet more easily than it passes, unless leaving has as high a barrier, which wasn't calculated.", "energies": {"barrier_from_above_eV": {"r²SCAN+rVV10": 2.17, "HSE06+D3(BJ)": 2.03, "rev-vdW-DF2": 2.01, "RPBE+D3(0)": 2.12}, "binding_energy_eV": {"r²SCAN+rVV10": 1.33, "HSE06+D3(BJ)": 1.18, "rev-vdW-DF2": 1.5, "RPBE+D3(0)": 1.4}, "top_over_the_free_atom_eV": {"r²SCAN+rVV10": 0.84, "HSE06+D3(BJ)": 0.85, "rev-vdW-DF2": 0.51, "RPBE+D3(0)": 0.71}, "deepest_minimum_over_half_a_molecule_of_Br₂_eV": {"r²SCAN+rVV10": -0.17, "HSE06+D3(BJ)": -0.03, "rev-vdW-DF2": -0.26, "RPBE+D3(0)": -0.29}, "top_over_half_a_molecule_of_Br₂_eV": {"r²SCAN+rVV10": 1.99, "HSE06+D3(BJ)": 2.0, "rev-vdW-DF2": 1.75, "RPBE+D3(0)": 1.83}, "deepest_minimum_over_an_adatom_on_the_perfect_sheet_eV": {"r²SCAN+rVV10": -0.59, "HSE06+D3(BJ)": -0.6, "rev-vdW-DF2": -0.63, "RPBE+D3(0)": -0.6}, "top_over_an_adatom_on_the_perfect_sheet_eV": {"r²SCAN+rVV10": 1.58, "HSE06+D3(BJ)": 1.43, "rev-vdW-DF2": 1.37, "RPBE+D3(0)": 1.52}}, "agreement": {"barrier_from_above": "The 4 functionals span 0.16 eV (7% of r²SCAN+rVV10's value), and agree on the sign.", "binding_energy": "The 4 functionals span 0.32 eV (24% of r²SCAN+rVV10's value), and agree on the sign.", "top_over_the_free_atom": "The 4 functionals span 0.34 eV (40% of r²SCAN+rVV10's value), and agree on the sign.", "note": "At the top the sheet's bonds are 0.44 Å longer in all than at the landing. By a fit across our cases, that alone lowers RPBE+D3(0)'s value by about 0.4 eV, as the sheet isn't at its own lattice constant, so the spread here isn't that of the fully relaxed methods."}, "the_guest's_vibrations_per_cm": {"about": "Harmonic, and negative where imaginary. The sheet is held still, so the top's lowest, which is taken as the one along the path, can be real. Those under about 100, or 200 for H, are within the noise.", "at_the_landing_from_above": [26, 45, 83], "at_the_top": [44, 193, 236]}, "what_zero_point_energy_would_add_to_the_barrier_eV": 0.02, "rates": {"about": "Passages a second of an atom at the upper landing, by harmonic transition-state theory with no tunnelling: the prefactor times exp(−barrier/kT). The prefactor has only the guest's own vibrations and zero-point energy, with the sheet held still and soft or imaginary modes taken as at least 50 cm⁻¹, so it's rough, by a factor of ten or more. It leaves out getting away on the far side, and the atom's leaving, pairing or etching the sheet by easier ways.", "at_25_C": {"log10_of_the_prefactor_per_s": 11.1, "log10_of_the_rate_per_s": {"r²SCAN+rVV10": -25.6, "HSE06+D3(BJ)": -23.2, "rev-vdW-DF2": -22.9, "RPBE+D3(0)": -24.7}, "spread_in_decades": 2.7}, "at_400_C": {"log10_of_the_prefactor_per_s": 11.1, "log10_of_the_rate_per_s": {"r²SCAN+rVV10": -5.1, "HSE06+D3(BJ)": -4.1, "rev-vdW-DF2": -3.9, "RPBE+D3(0)": -4.7}, "spread_in_decades": 1.2}}, "landing_from_above": {"height_A": 2.74, "nearest_neighbours_A": {"H": [2.43, 2.61]}, "moment_in_the_guest's_paw_sphere_muB": 0.07, "guest_bader_charge_e": -0.67, "largest_move_of_a_sheet_atom_A": 0.11, "cell_moment_muB": {"r²SCAN+rVV10": 1.0, "HSE06+D3(BJ)": 1.0, "rev-vdW-DF2": 1.0, "RPBE+D3(0)": 1.0}}, "top_of_the_path": {"height_A": 0.31, "nearest_neighbours_A": {"C": [1.97]}, "moment_in_the_guest's_paw_sphere_muB": 0.01, "guest_bader_charge_e": -0.12, "largest_move_of_a_sheet_atom_A": 1.14, "cell_moment_muB": {"r²SCAN+rVV10": 1.0, "HSE06+D3(BJ)": 1.0, "rev-vdW-DF2": 1.0, "RPBE+D3(0)": 1.0}, "energy_of_deforming_the_sheet_alone_eV": 2.11}, "path": {"about": "From above to below, in r²SCAN+rVV10 on the quicker settings and the coarser mesh. Energies count from the landing from above, and the images' include the smearing's entropy. Images are only roughly relaxed, on springs, and can lie a few per cent over a saddle. Of two humps in a hop that mirror each other only one was climbed.", "steps": [{"minimum_eV": 0.0, "height_A": 2.74, "nearest_neighbours_A": {"H": [2.43, 2.61]}}, {"hop": "climbed", "top_eV": 2.15, "images_height_A": [2.74, 2.35, 1.86, 1.45, 0.92, 0.31, -0.21, -0.75, -1.27, -1.68, -1.96], "images_eV": [0.0, 0.11, 0.65, 1.45, 1.95, 2.15, 1.94, 1.43, 0.87, 0.5, 0.38], "images_cell_moment_muB": [1.0, 1.0, 1.0, 1.0, 1.0, 1.0, 1.0, 1.0, 1.0, 1.0, 1.0]}, {"minimum_eV": 0.38, "height_A": -1.96, "nearest_neighbours_A": {"C": [1.96]}}, {"hop": "climbed", "top_eV": 1.15, "images_height_A": [-1.96, -1.74, -2.13, -2.23, -2.6, -2.74], "images_eV": [0.38, 0.52, 1.15, 0.53, 0.04, 0.0], "images_cell_moment_muB": [1.0, 1.0, 1.0, 1.0, 1.0, 1.0]}, {"minimum_eV": 0.0, "height_A": -2.74, "nearest_neighbours_A": {"H": [2.43, 2.61]}}], "crosses_this_far_from_the_axis_A": 0.7}, "structures": {"about": "Cartesian positions in Å, from r²SCAN+rVV10, of the guest and then of 24 of the sheet's atoms about its way.", "cell": [[14.737, 0.0, 0.0], [-7.368, 12.762, 0.0], [0.0, 0.0, 14.0]], "empty": ["C -1.37 2.21 0.94", "C -1.26 3.56 0.55", "C 1.23 -2.29 -0.94", "C 2.45 -2.87 -0.55", "C 2.52 0.05 -0.02", "C 3.68 -0.70 -0.20", "C 1.30 2.15 0.02", "C 2.51 1.45 0.00", "C 1.24 3.54 0.20", "C -3.67 -0.69 0.26", "C -3.65 -2.11 0.00", "C -2.43 -2.83 -0.26", "C -2.55 0.05 0.68", "C -3.72 2.15 0.34", "C -2.54 1.46 0.69", "C 0.00 -4.30 -0.34", "C -1.23 -2.23 -0.68", "C -0.01 -2.93 -0.69", "H -1.23 -1.19 -0.97", "H -1.64 -0.48 0.97", "H -0.53 1.70 1.39", "H 0.41 1.59 -0.17", "H 1.58 -0.44 0.17", "H 1.21 -1.31 -1.39"], "landing_from_above": ["Br 0.62 -0.85 2.26", "C -1.36 2.19 0.91", "C -1.25 3.55 0.54", "C 1.22 -2.30 -0.94", "C 2.45 -2.87 -0.55", "C 2.51 0.06 -0.12", "C 3.68 -0.69 -0.25", "C 1.30 2.16 -0.04", "C 2.51 1.46 -0.07", "C 1.24 3.54 0.17", "C -3.66 -0.69 0.26", "C -3.65 -2.11 0.01", "C -2.43 -2.83 -0.24", "C -2.54 0.04 0.67", "C -3.72 2.15 0.34", "C -2.53 1.45 0.68", "C 0.00 -4.30 -0.32", "C -1.23 -2.23 -0.67", "C -0.01 -2.94 -0.68", "H -1.22 -1.19 -0.94", "H -1.63 -0.47 1.00", "H -0.53 1.66 1.37", "H 0.41 1.58 -0.21", "H 1.56 -0.41 0.06", "H 1.19 -1.34 -1.42"], "top_of_the_path": ["Br -0.47 -0.60 0.26", "C -1.43 2.25 1.23", "C -1.27 3.56 0.71", "C 1.25 -2.38 -1.21", "C 2.50 -2.91 -0.81", "C 2.57 0.07 -0.38", "C 3.73 -0.69 -0.50", "C 1.31 2.16 0.01", "C 2.53 1.46 -0.17", "C 1.25 3.53 0.27", "C -3.72 -0.66 0.60", "C -3.63 -2.09 0.29", "C -2.43 -2.80 -0.05", "C -2.77 0.11 1.31", "C -3.75 2.18 0.51", "C -2.64 1.52 1.09", "C 0.03 -4.31 -0.45", "C -1.22 -2.16 -0.71", "C 0.04 -2.98 -0.86", "H -1.54 -1.69 -1.64", "H -2.12 -0.39 2.01", "H -0.58 1.76 1.68", "H 0.39 1.63 -0.14", "H 1.63 -0.43 -0.33", "H 1.22 -1.41 -1.68"]}, "run_times": ["r²SCAN+rVV10 relaxations of the perfect sheet's unit in VASP, at eight lattice constants (2 atoms): 292 s on 8 vCPUs (AMD EPYC).", "r²SCAN+rVV10 relaxation in VASP, with any trials of other spin states, 6 runs (74 to 75 atoms): 1,540 to 6,664 s each on 16 vCPUs (AMD EPYC, Intel Xeon).", "a search for resting places and paths, by the learned potential PET-MAD-S 1.6 (75 atoms): 647 s on 8 vCPUs (AMD EPYC).", "r²SCAN+rVV10 relaxation of one image across its path, in VASP, 13 runs (75 atoms): 1,468 to 8,077 s each on 16 vCPUs (AMD EPYC, Intel Xeon).", "r²SCAN+rVV10 search for a saddle in VASP, with the guest's vibrations and any trials of other spin states there, 2 runs (75 atoms): 3,291 to 5,594 s each on 16 vCPUs (AMD EPYC).", "single points in VASP, with any trials of other spin states, by r²SCAN+rVV10, rev-vdW-DF2, RPBE+D3(0), 3 runs (74 to 75 atoms): 7,992 to 29,774 s each on 16 vCPUs (AMD EPYC, Intel Xeon).", "single points in VASP, with any trials of other spin states, by r²SCAN+rVV10, HSE06+D3(BJ), 3 runs (74 to 75 atoms): 3,671 to 9,113 s each on 32 vCPUs (AMD EPYC).", "single points in VASP, with any trials of other spin states, by r²SCAN+rVV10 (74 atoms): 4,962 s on 16 vCPUs (AMD EPYC).", "the guest's vibrations by finite differences, in r²SCAN+rVV10, in VASP (75 atoms): 1,507 s on 16 vCPUs (Intel Xeon).", "single points in VASP, with any trials of other spin states, by r²SCAN+rVV10, rev-vdW-DF2, RPBE+D3(0), 2 runs (1 to 2 atoms): 169 to 364 s each on 8 vCPUs (AMD EPYC).", "single points in VASP, with any trials of other spin states, by r²SCAN+rVV10, HSE06+D3(BJ), 2 runs (1 to 2 atoms): 125 to 276 s each on 8 vCPUs (AMD EPYC).", "single points in VASP, with any trials of other spin states, by r²SCAN+rVV10 (1 atoms): 458 s on 8 vCPUs (AMD EPYC).", "r²SCAN+rVV10 relaxation in VASP, with any trials of other spin states (2 atoms): 178 s on 8 vCPUs (AMD EPYC)."]}